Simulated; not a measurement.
{"formula": "Sr2AgGa3", "space_group": "Fmmm", "property": "orbital make-up of the electronic states", "method": {"name": "r²SCAN, with Löwdin's projections of the states", "program": "our DFT code", "known_error": "In our tests on 61 crystals, our DFT code and VASP agreed within 0.05 eV on a centre and 1 point on a share nine times in ten, but another choice of orbitals often changes a share by 10 to 60% of itself, and typically moves a centre by 0.1 eV, or by 0.3 for an early metal's d and 0.7 for a metal's p."}, "notes": ["Our DFT code projects the states on free atoms' orbitals, made orthogonal by Löwdin's method, and our own script averages over energy, so counts and shares are approximate.", "A shell's centre is the mean energy of the middle 80% of its filled states, over all its element's atoms, and its marks are the means around their 10% and 90% points. Its count includes its share of the bonds, so a formally empty shell has one too.", "Energies are from the Fermi level, and states are counted down to −12 eV, or −17 for Ga 4s and Ga 4p. A shell may have gaps between its marks, so its centre is a mean and needn't be a level. Weight in a distant band can pull a mark far out, and the centre too.", "Densities of states are of both spins, and are converged to about 5%, except beside narrow peaks and in dips. Those at the Fermi level are averaged over about 0.1 eV, so beside a steep edge they take in its tail.", "The rest of the states lies in shells that aren't named, such as most elements' outer s, or in no orbital, as between the atoms. Most metals' empty p shells aren't projected on, so their neighbours' counts and shares take in part of that weight.", "The empty d shell of Sr is projected on for the shares, and not for the counts.", "The d shell of Sr is wide enough to take in part of the neighbours' states, so its weight at the Fermi level can be too high."], "values": {"filled_shells": {"Ag 4d": {"electrons_per_atom": 9.8, "centre_eV": -4.95, "lower_mark_eV": -5.5, "upper_mark_eV": -4.5}, "Ga 4s": {"electrons_per_atom": 1.3, "centre_eV": -6.22, "lower_mark_eV": -8.3, "upper_mark_eV": -2.3}, "Ga 4p": {"electrons_per_atom": 2.7, "centre_eV": -1.95, "lower_mark_eV": -5.9, "upper_mark_eV": -0.3}}, "states_at_the_fermi_level_per_eV_per_atom": 0.43, "mean_states_per_eV_per_atom_in_ranges_from_the_fermi_level": {"−1.5 to 0 eV": 0.54, "−0.3 to 0 eV": 0.52, "0 to 0.3 eV": 0.46, "0 to 1.5 eV": 0.43}, "shares_at_the_fermi_level_percent": {"Ga 4p": 61, "Sr 4d": 29, "Ga 4s": 3, "Ag 4d": 2, "the rest": 6}, "states_at_the_fermi_level_per_eV_per_atom_of_its_element": {"Sr 4d": 0.38, "Ag 4d": 0.042, "Ga 4s": 0.024, "Ga 4p": 0.53}}, "structure": {"cell": {"a": 8.734, "b": 9.039, "c": 15.625}, "sites": [["Sr", "8f", 0.25, 0.25, 0.25], ["Sr", "8g", 0.2363, 0, 0], ["Ag", "8i", 0, 0, 0.1677], ["Ga", "8i", 0, 0, 0.3384], ["Ga", "16m", 0, 0.2396, 0.4183]], "relaxed_in": "r²SCAN", "starting_structure": "a calculated one from the Alexandria database"}, "ground_state": {"method": "r²SCAN", "program": "our DFT code", "energy_above_hull_meV_per_atom": 43, "magnetic_order": "none"}, "notes_on_the_results": {"notes": ["Within 1.5 eV of the Fermi level the density of states, per eV and atom and averaged over about 0.1 eV, is highest (0.78) at −0.40 eV. It stays above half of that from −1.93 to +0.68 eV, which reaches beyond those 1.5 eV. Within 1.5 eV of the Fermi level it is lowest (0.31) at +1.00 eV."]}, "run_times": {"this_property": ["Our DFT code, r²SCAN single point with density of states, 2 runs (12 atoms, 6×6×6 k-mesh, 11×11×11 k-mesh for the density of states): 31 to 79 s each on 16 vCPUs.", "Of these, the runs added for the analysis of the shells (methods run: r²SCAN) used 21 vCPU-minutes.", "Of these, the runs added for the analysis of the Fermi level (methods run: r²SCAN) used 8.3 vCPU-minutes.", "A calculation may also rest on runs that weren't added for it."]}}